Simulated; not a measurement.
{"material": "Ni₂P on Si(110)", "family": "metallic compounds on silicon and germanium", "design": {"semiconductor": "Si", "face": "(110)", "contact": "Ni2P"}, "name": "Ni₂P on Si(110)", "semiconductor": "Si", "semiconductor_face": "(110)", "contact": "Ni2P", "contact_structure": "relaxed from COD 1537576", "contact_space_group": "P-62m", "spin": "none, so any magnetic order is left out", "terminating_element": null, "segregated_element": null, "method": "Periodic cells of alternating semiconductor and contact, each with two interfaces and its own orientation of the contact, which takes the strain. The learned potential PET-MAD chose each cell's endings and arrangement. Our DFT code then relaxed all but the semiconductor's middle in r²SCAN (PAW, 480 eV). A barrier joins r²SCAN's Fermi level to the bulk's HSE06 band edges through the electrostatic potential in that middle, with spin–orbit coupling in the valence edge. It and the interface energy are means of the cell's two interfaces. The interface energy is against the bulk semiconductor and the strained contact, whose strain energy is the learned potential's, at the chemical potentials given, which are in the middle of any range that is left free, and against the pure element for any added atoms. That with no reservoir has each cell at the potentials that favour it least, of those that the two crystals allow. A relaxation has settled once its forces are under 0.12 eV/Å and the next step promises under 0.03 eV, or once they are under 0.35 eV/Å and two steps have gained under 0.03 eV.", "check_against_measurements": {"summary": "This method failed its comparison with measurements on such contacts. Against published barriers of 12 compound contacts on Si and Ge, half of them sputtered nitrides and most with one reading, it was 0.30 eV off (root mean square). The difference between two contacts was 0.36 eV off, which is worse than the 0.26 eV of predicting none, and had the right sign in only 7 of 18 pairs that differ by 0.2 eV or more. Three of the nitrides, including the worst miss, had an amorphous layer at the interface, which the calculation lacks, but it fails without them too. SiGe and interface energies are unchecked. So these values are this method's, and aren't known to be a real contact's.", "properties": {}}, "notes": ["with one cell, the barrier is that of the arrangement found, and another search could give a different one", "every interface is clean and at 0 K; the search lets the outer 3 to 4 Å of each crystal mix, which for a reactive metal can take up most or all of the contact, as that may be only 11 Å thick", "the search is short and can miss the lowest arrangement, and the barriers have no image lowering or band bending", "the k-mesh is shifted to leave out the zone's centre, so states at a band's very edge aren't sampled; a negative barrier means that the Fermi level lies in the band, and its size is rough", "VASP supplied the band edges' small steps from the k-mesh to the true extrema, and the spin–orbit shift"], "electron_barrier_eV": 0.54, "hole_barrier_eV": 0.57, "hse06_band_gap_eV": 1.12, "interface_energy_J_per_m2": 0.15, "interface_energy_with_no_reservoir_J_per_m2": 0.9, "values_are": "means over the cells", "cells_without_a_result": 0, "barrier_standard_error_eV": 0.14, "barrier_standard_error_is": "from the 0.14 eV by which such a contact's cells usually scatter", "chemical_potentials_against_the_elements_eV": {"Si": 0.0, "Ni": -0.37, "P": -0.74}, "cells": [{"contact_face": "(11-20)", "contact_strains_percent": [-0.6, -6.4], "area_angstrom2": 62.8, "formula": "Ni64P24Si84", "electron_barrier_eV": 0.54, "hole_barrier_eV": 0.57, "interface_energy_J_per_m2": 0.15, "k_mesh": [4, 4, 1], "largest_force_eV_per_angstrom": 0.055, "relaxation_settled": true, "thickest_mixed_layer_angstrom": 1.1, "contact_atoms": 88, "contact_atoms_over_3.6_angstrom_from_the_semiconductors": 55, "structure_from_the_learned_potential": {"lattice_angstrom": [[3.846, 5.44, 0.0], [-7.693, 5.44, 0.0], [-5.536, 0.359, 41.257]], "species": ["Ni", "Ni", "Ni", "Ni", "P", "P", "P", "P", "P", "P", "Ni", "Ni", "Ni", "Ni", "Ni", "Ni", "Ni", "Ni", "Ni", "Ni", "Ni", "Ni", "Si", "Si", "Si", "Si", "Si", "Si", "Ni", "Ni", "Si", "Si", "Si", "Si", "Si", "Si", "Si", "Si", "Si", "Si", "Si", "Si", "Si", "Si", "Si", "Si", "Si", "Si", "Si", "Si", "Si", "Si", "Si", "Si", "Si", "Si", "Si", "Si", "Si", "Si", "Si", "Si", "Si", "Si", "Si", "Si", "Si", "Si", "Si", "Si", "Si", "Si", "Si", "Si", "Si", "Si", "Si", "Si", "Si", "Si", "Si", "Si", "Si", "Si", "Si", "Si", "Si", "Si", "Si", "Si", "Si", "Si", "Si", "Si", "Si", "Si", "Si", "Si", "Si", "Si", "Si", "Si", "Ni", "Ni", "Si", "Si", "Si", "Si", "Si", "Si", "Ni", "Ni", "Ni", "Ni", "Ni", "Ni", "Ni", "Ni", "Ni", "Ni", "Ni", "Ni", "P", "P", "P", "P", "P", "P", "Ni", "Ni", "Ni", "Ni", "Ni", "Ni", "Ni", "Ni", "Ni", "Ni", "Ni", "Ni", "P", "P", "P", "P", "P", "P", "Ni", "Ni", "Ni", "Ni", "Ni", "Ni", "Ni", "Ni", "Ni", "Ni", "Ni", "Ni", "P", "P", "P", "P", "P", "P", "Ni", "Ni", "Ni", "Ni", "Ni", "Ni", "Ni", "Ni"], "cartesian_positions_angstrom": [[-4.106, 3.7, -17.828], [-2.176, 6.431, -17.832], [-0.179, 5.013, -17.693], [-2.096, 2.304, -17.687], [-3.828, 7.603, -17.033], [-5.757, 4.876, -17.024], [-2.174, 4.391, -16.888], [-0.246, 7.1, -16.879], [-0.496, 1.228, -16.819], [1.388, 3.902, -16.813], [-5.976, 7.112, -16.355], [-4.09, 9.852, -16.358], [-3.863, 5.576, -16.183], [-1.934, 8.28, -16.171], [1.252, 6.042, -15.688], [-0.718, 3.415, -15.56], [-3.522, 3.27, -15.085], [-1.634, 5.979, -14.977], [-3.85, 7.623, -14.738], [-0.08, 1.026, -14.698], [1.718, 3.641, -14.696], [-5.775, 4.874, -14.73], [-1.934, 2.083, -14.0], [-1.69, 8.017, -13.882], [-3.948, 9.78, -13.844], [0.085, 5.018, -13.872], [-3.714, 5.42, -13.803], [-5.776, 6.973, -13.673], [-1.9, 4.195, -13.101], [2.036, 5.607, -12.889], [-1.974, 2.468, -11.615], [0.032, 4.089, -11.614], [-1.853, 8.379, -11.566], [-3.726, 4.224, -11.56], [-5.837, 8.009, -11.527], [-3.985, 9.47, -11.474], [-1.861, 6.888, -9.7], [-0.014, 5.434, -9.661], [-3.77, 5.518, -9.62], [-5.793, 6.729, -9.587], [-3.877, 10.846, -9.58], [1.921, 6.778, -9.566], [-1.886, 8.188, -7.722], [-3.818, 4.126, -7.705], [0.0, 4.085, -7.714], [1.907, 2.694, -7.691], [-1.926, 2.739, -7.676], [-3.856, 9.483, -7.676], [-1.906, 6.816, -5.79], [-5.778, 6.792, -5.762], [-1.92, 1.355, -5.769], [-3.835, 5.458, -5.767], [-0.003, -0.013, -5.769], [0.002, 5.436, -5.779], [-3.846, 4.08, -3.846], [-3.846, 9.519, -3.846], [0.0, 4.08, -3.846], [-1.923, 8.159, -3.846], [1.923, 2.72, -3.846], [-1.923, 2.72, -3.846], [-1.923, 6.8, -1.923], [-5.77, 6.8, -1.923], [-1.923, 1.36, -1.923], [-3.846, 5.44, -1.923], [0.0, 0.0, -1.923], [0.0, 5.44, -1.923], [-3.846, 4.08, 0.0], [-3.846, 9.519, 0.0], [0.0, 4.08, 0.0], [-1.923, 8.159, 0.0], [1.923, 2.72, 0.0], [-1.923, 2.72, 0.0], [-1.923, 6.8, 1.923], [-5.77, 6.8, 1.923], [-1.923, 1.36, 1.923], [-3.846, 5.44, 1.923], [0.0, 0.0, 1.923], [0.0, 5.44, 1.923], [-3.846, 4.08, 3.846], [-3.846, 9.519, 3.846], [0.0, 4.08, 3.846], [-1.923, 8.159, 3.846], [1.923, 2.72, 3.846], [-1.923, 2.72, 3.846], [-1.945, 6.774, 5.774], [-5.768, 6.783, 5.754], [-1.912, 1.388, 5.781], [-3.864, 5.406, 5.783], [-0.007, 0.011, 5.757], [0.014, 5.461, 5.775], [-3.84, 9.485, 7.642], [1.904, 2.746, 7.64], [-3.903, 3.996, 7.684], [-1.879, 2.791, 7.685], [0.034, 4.147, 7.73], [-1.971, 8.083, 7.731], [-5.786, 6.924, 9.595], [-3.846, 10.738, 9.6], [-3.945, 5.264, 9.628], [-1.842, 1.518, 9.627], [-2.024, 6.644, 9.611], [0.086, 5.579, 9.614], [-5.726, 5.325, 11.178], [-0.069, 1.466, 11.178], [-5.682, 7.652, 11.854], [-3.959, 10.016, 11.856], [-3.956, 4.166, 11.888], [-1.839, 2.62, 11.89], [-2.116, 6.996, 11.928], [0.168, 5.232, 11.931], [-1.932, 4.774, 12.8], [-0.016, 7.453, 12.8], [-2.222, 9.024, 13.006], [0.271, 3.203, 13.006], [-4.132, 6.364, 13.026], [2.182, 5.862, 13.028], [-6.745, 6.115, 13.447], [-4.823, 8.834, 13.558], [-1.976, 6.829, 14.292], [-3.9, 4.11, 14.289], [-1.896, 2.676, 14.287], [0.026, 5.397, 14.293], [-0.273, 1.533, 15.021], [-5.524, 5.254, 15.018], [-1.938, 4.749, 15.094], [-0.01, 7.476, 15.094], [1.625, 4.275, 15.071], [-3.575, 7.953, 15.068], [-5.786, 7.475, 15.646], [-3.863, 10.192, 15.646], [-1.626, 8.623, 16.096], [-3.554, 5.894, 16.101], [1.606, 6.327, 16.095], [-0.321, 3.597, 16.089], [-2.892, 3.389, 16.68], [-0.969, 6.108, 16.682], [-0.063, 1.386, 17.275], [1.855, 4.107, 17.299], [-5.745, 5.406, 17.263], [-3.818, 8.123, 17.287], [-3.861, 10.196, 18.105], [-5.786, 7.47, 18.106], [-1.64, 2.503, 18.187], [0.276, 5.226, 18.2], [-4.16, 4.283, 18.163], [-2.229, 7.0, 18.174], [-0.013, 7.47, 18.791], [-1.94, 4.749, 18.792], [2.243, 5.878, 19.199], [0.318, 3.151, 19.202], [-2.256, 9.06, 19.148], [-4.18, 6.334, 19.148], [-6.73, 6.1, 19.726], [-4.807, 8.821, 19.727], [-3.93, 4.114, 20.383], [-2.002, 6.84, 20.388], [-1.892, 2.678, 20.404], [0.032, 5.397, 20.41], [-0.03, 7.483, 21.206], [-1.96, 4.764, 21.202], [-5.515, 5.231, 21.295], [-3.588, 7.959, 21.298], [-0.29, 1.546, 21.242], [1.632, 4.261, 21.246], [-3.841, 10.17, 21.876], [-5.758, 7.446, 21.873], [-1.645, 8.619, 22.277], [-3.576, 5.906, 22.256], [1.565, 6.35, 22.302], [-0.366, 3.632, 22.301], [-2.964, 3.446, 22.789], [-1.039, 6.156, 22.786]]}, "structure_relaxed_in_r2scan": {"lattice_angstrom": [[3.846, 5.44, 0.0], [-7.693, 5.44, 0.0], [-5.554, 0.358, 41.237]], "species": ["Ni", "Ni", "Ni", "Ni", "P", "P", "P", "P", "P", "P", "Ni", "Ni", "Ni", "Ni", "Ni", "Ni", "Ni", "Ni", "Ni", "Ni", "Ni", "Ni", "Si", "Si", "Si", "Si", "Si", "Si", "Ni", "Ni", "Si", "Si", "Si", "Si", "Si", "Si", "Si", "Si", "Si", "Si", "Si", "Si", "Si", "Si", "Si", "Si", "Si", "Si", "Si", "Si", "Si", "Si", "Si", "Si", "Si", "Si", "Si", "Si", "Si", "Si", "Si", "Si", "Si", "Si", "Si", "Si", "Si", "Si", "Si", "Si", "Si", "Si", "Si", "Si", "Si", "Si", "Si", "Si", "Si", "Si", "Si", "Si", "Si", "Si", "Si", "Si", "Si", "Si", "Si", "Si", "Si", "Si", "Si", "Si", "Si", "Si", "Si", "Si", "Si", "Si", "Si", "Si", "Ni", "Ni", "Si", "Si", "Si", "Si", "Si", "Si", "Ni", "Ni", "Ni", "Ni", "Ni", "Ni", "Ni", "Ni", "Ni", "Ni", "Ni", "Ni", "P", "P", "P", "P", "P", "P", "Ni", "Ni", "Ni", "Ni", "Ni", "Ni", "Ni", "Ni", "Ni", "Ni", "Ni", "Ni", "P", "P", "P", "P", "P", "P", "Ni", "Ni", "Ni", "Ni", "Ni", "Ni", "Ni", "Ni", "Ni", "Ni", "Ni", "Ni", "P", "P", "P", "P", "P", "P", "Ni", "Ni", "Ni", "Ni", "Ni", "Ni", "Ni", "Ni"], "cartesian_positions_angstrom": [[-4.105, 3.711, -17.824], [-2.176, 6.442, -17.824], [-0.183, 5.028, -17.686], [-2.098, 2.315, -17.678], [-3.826, 7.608, -17.026], [-5.753, 4.882, -17.022], [-2.176, 4.398, -16.914], [-0.242, 7.113, -16.918], [-0.506, 1.203, -16.846], [1.39, 3.904, -16.84], [-5.962, 7.098, -16.395], [-4.05, 9.82, -16.413], [-3.853, 5.572, -16.17], [-1.91, 8.273, -16.158], [1.204, 6.07, -15.674], [-0.747, 3.415, -15.568], [-3.504, 3.264, -15.072], [-1.643, 5.982, -14.97], [-3.88, 7.62, -14.747], [-0.104, 1.0, -14.744], [1.723, 3.652, -14.744], [-5.776, 4.894, -14.732], [-1.913, 2.079, -13.975], [-1.738, 8.025, -13.885], [-3.958, 9.78, -13.854], [0.064, 4.993, -13.894], [-3.72, 5.429, -13.8], [-5.818, 6.991, -13.674], [-1.907, 4.188, -13.089], [1.994, 5.566, -12.906], [-2.005, 2.463, -11.604], [0.077, 4.126, -11.629], [-1.854, 8.363, -11.565], [-3.726, 4.212, -11.541], [-5.849, 7.972, -11.498], [-4.007, 9.457, -11.469], [-1.858, 6.886, -9.687], [-0.001, 5.442, -9.656], [-3.763, 5.509, -9.608], [-5.788, 6.708, -9.565], [-3.875, 10.826, -9.569], [1.943, 6.779, -9.555], [-1.883, 8.188, -7.72], [-3.815, 4.128, -7.696], [0.006, 4.088, -7.711], [1.907, 2.689, -7.688], [-1.922, 2.744, -7.672], [-3.854, 9.474, -7.669], [-1.905, 6.818, -5.788], [-5.776, 6.793, -5.759], [-1.916, 1.359, -5.767], [-3.834, 5.459, -5.763], [-0.001, -0.014, -5.767], [0.004, 5.439, -5.777], [-3.846, 4.08, -3.846], [-3.846, 9.519, -3.846], [0.0, 4.08, -3.846], [-1.923, 8.159, -3.846], [1.923, 2.72, -3.846], [-1.923, 2.72, -3.846], [-1.923, 6.8, -1.923], [-5.77, 6.8, -1.923], [-1.923, 1.36, -1.923], [-3.846, 5.44, -1.923], [0.0, 0.0, -1.923], [0.0, 5.44, -1.923], [-3.846, 4.08, 0.0], [-3.846, 9.519, 0.0], [0.0, 4.08, 0.0], [-1.923, 8.159, 0.0], [1.923, 2.72, 0.0], [-1.923, 2.72, 0.0], [-1.923, 6.8, 1.923], [-5.77, 6.8, 1.923], [-1.923, 1.36, 1.923], [-3.846, 5.44, 1.923], [0.0, 0.0, 1.923], [0.0, 5.44, 1.923], [-3.846, 4.08, 3.846], [-3.846, 9.519, 3.846], [0.0, 4.08, 3.846], [-1.923, 8.159, 3.846], [1.923, 2.72, 3.846], [-1.923, 2.72, 3.846], [-1.945, 6.771, 5.774], [-5.77, 6.787, 5.757], [-1.91, 1.392, 5.781], [-3.867, 5.403, 5.783], [-0.006, 0.01, 5.758], [0.014, 5.464, 5.776], [-3.834, 9.483, 7.642], [1.901, 2.75, 7.644], [-3.904, 3.997, 7.682], [-1.879, 2.794, 7.681], [0.033, 4.157, 7.73], [-1.968, 8.074, 7.731], [-5.767, 6.909, 9.589], [-3.866, 10.76, 9.588], [-3.949, 5.27, 9.616], [-1.84, 1.52, 9.614], [-2.038, 6.658, 9.635], [0.097, 5.57, 9.634], [-5.712, 5.312, 11.194], [-0.075, 1.475, 11.19], [-5.691, 7.621, 11.855], [-3.945, 10.043, 11.851], [-3.956, 4.148, 11.893], [-1.835, 2.635, 11.89], [-2.096, 7.0, 11.958], [0.152, 5.22, 11.954], [-1.944, 4.771, 12.806], [-0.001, 7.451, 12.807], [-2.23, 9.027, 13.064], [0.283, 3.195, 13.057], [-4.133, 6.374, 13.085], [2.186, 5.852, 13.072], [-6.744, 6.11, 13.439], [-4.818, 8.835, 13.503], [-1.971, 6.825, 14.317], [-3.897, 4.107, 14.297], [-1.892, 2.673, 14.292], [0.029, 5.394, 14.31], [-0.269, 1.524, 15.013], [-5.521, 5.259, 15.007], [-1.938, 4.742, 15.094], [-0.0, 7.473, 15.094], [1.644, 4.268, 15.042], [-3.589, 7.953, 15.036], [-5.777, 7.48, 15.651], [-3.868, 10.188, 15.653], [-1.63, 8.627, 16.08], [-3.548, 5.893, 16.116], [1.614, 6.32, 16.109], [-0.304, 3.587, 16.072], [-2.885, 3.38, 16.676], [-0.961, 6.102, 16.674], [-0.057, 1.391, 17.273], [1.854, 4.106, 17.292], [-5.746, 5.401, 17.251], [-3.811, 8.126, 17.271], [-3.863, 10.195, 18.079], [-5.781, 7.471, 18.079], [-1.635, 2.507, 18.194], [0.275, 5.221, 18.199], [-4.158, 4.273, 18.151], [-2.222, 7.001, 18.158], [-0.009, 7.469, 18.767], [-1.941, 4.75, 18.762], [2.243, 5.876, 19.216], [0.331, 3.151, 19.235], [-2.252, 9.057, 19.151], [-4.167, 6.328, 19.13], [-6.722, 6.094, 19.68], [-4.797, 8.815, 19.698], [-3.922, 4.117, 20.363], [-2.002, 6.838, 20.369], [-1.889, 2.676, 20.4], [0.032, 5.399, 20.404], [-0.04, 7.491, 21.17], [-1.966, 4.77, 21.169], [-5.508, 5.232, 21.28], [-3.585, 7.953, 21.294], [-0.287, 1.535, 21.222], [1.633, 4.258, 21.229], [-3.839, 10.17, 21.842], [-5.764, 7.444, 21.833], [-1.646, 8.629, 22.304], [-3.57, 5.905, 22.296], [1.538, 6.372, 22.335], [-0.394, 3.648, 22.325], [-2.971, 3.441, 22.745], [-1.038, 6.161, 22.737]]}}], "notes_on_the_results": {"notes": ["the search could add or remove atoms at the chemical potentials given, as if from a reservoir, and the interface energy includes what that gained; had the two crystals been their only source, with pure elements left over, the same cells would give 0.90 J/m², or less if those elements reacted in turn"]}, "run_times": ["structure search with the learned potential PET-MAD, 5 runs (162 to 286 atoms): 898 to 1,803 s each on 16 vCPUs (AMD EPYC, Intel Xeon).", "r²SCAN relaxation in our DFT code (172 atoms): 340 s on 16 vCPUs (Intel Xeon).", "r²SCAN single point in our DFT code (172 atoms): 1,483 s on 16 vCPUs (Intel Xeon)."]}